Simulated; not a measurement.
{"formula": "MgZnNiMnTi4O12", "space_group": "P1", "property": "effective masses", "method": {"name": "r²SCAN+U without spin–orbit coupling or phonons, as the bare bands' conductivity masses, averaged over each edge's carriers at 300 K", "program": "The DFT code and BoltzTraP2 26.3.1"}, "notes": ["A carrier's mass is the harmonic mean over directions.", "The distance to the next band is the least at one k-point, among the states within 0.1 eV of the edge.", "The moments are held in their order, which a real crystal may have lost at 300 K. Another order, even of nearly the same energy, can halve or double a heavy mass.", "Values are capped at 50 mₑ. A heavier mass is only rough, and the interpolation's noise can make it far too light.", "These masses can depend strongly on the U, and with the same U two codes differed by a quarter in one of our tests. Real carriers in such a crystal may hop as small polarons, which are left out.", "The remaining notes are on the crystal's structure and ground state.", "In our tests on oxides, the gap in r²SCAN with a U missed measured ones by 0.5 eV on average, and was about as often too wide as too narrow.", "r²SCAN+U can choose the wrong magnetic order, or give one to a crystal that really has none."], "caution": "Some of these results are doubtful; see the notes after them.", "structure": {"cell": {"a": 5.082, "b": 5.494, "c": 8.808, "alpha": 105.41, "beta": 90.03, "gamma": 117.49}, "sites": [["Mg", "1a", -0.0001, -0.0001, 0.0005], ["Zn", "1a", 0.5075, 0.0196, 0.4975], ["Ni", "1a", 0.4415, 0.884, 0.1451], ["Mn", "1a", 0.9271, 0.8582, 0.6388], ["Ti", "1a", 0.1817, 0.3762, 0.3919], ["Ti", "1a", 0.2511, 0.501, 0.7512], ["Ti", "1a", 0.69, 0.3724, 0.8936], ["Ti", "1a", 0.7467, 0.5006, 0.2434], ["O", "1a", 0.0075, 0.675, 0.8016], ["O", "1a", 0.0301, 0.6711, 0.4262], ["O", "1a", 0.4113, 0.2052, 0.7072], ["O", "1a", 0.4272, 0.198, 0.3436], ["O", "1a", 0.4602, 0.1962, 0.0389], ["O", "1a", 0.4611, 0.6721, 0.6007], ["O", "1a", 0.5019, 0.6729, 0.2923], ["O", "1a", 0.5336, 0.6765, 0.9352], ["O", "1a", 0.8995, 0.1936, 0.2063], ["O", "1a", 0.9339, 0.1998, 0.8477], ["O", "1a", 0.9579, 0.2023, 0.5388], ["O", "1a", 0.9773, 0.6753, 0.1003]], "relaxed_in": "r²SCAN+U (U = 2.4 eV on Ni, 1.7 eV on Mn and 1.4 eV on Ti)", "starting_structure": "a calculated one from the Materials Project"}, "values": {"electron_mass_mₑ": 12, "electron_masses_by_direction_mₑ": {"at 11° from a": 7.2, "at 13° from c": 13, "at 7° from the normal to the ac plane": 33}, "electron_density_of_states_mass_mₑ": 13, "effective_density_of_conduction_states_at_300_K_per_cm3": 1.2e+21, "distance_to_the_next_conduction_band_of_its_spin_eV": 0.01, "hole_mass_mₑ": 24, "hole_masses_by_direction_mₑ": {"at 18° from a": 13, "at 18° from c": 28, "at 4° from the normal to the ac plane": "over 50"}, "hole_density_of_states_mass_mₑ": 17, "effective_density_of_valence_states_at_300_K_per_cm3": 1.8e+21, "distance_to_the_next_valence_band_of_its_spin_eV": 0.01}, "ground_state": {"method": "r²SCAN+U", "program": "dft", "energy_above_hull_meV_per_atom": 12, "magnetic_order": "antiferromagnetic"}, "notes_on_the_results": {"notes": ["Holes: 12.7 mₑ at 18° from a, 28.1 at 18° from c and 95 at 4° from the normal to the ac plane, with a harmonic mean of 24.0. Their density-of-states mass, with all bands and valleys, is 17.1 mₑ. At the edge's own wavevector, the next band of its spin lies 0.15 eV lower. Among the states within 0.1 eV of the edge, that vertical distance falls to about 0.01 eV.", "The magnetic cell is twice as large as the crystal's primitive cell. That folds the bands, so the next band can be the same one, brought from another wavevector."], "on_the_method": {"known_error": "We have no test on magnets or on bands as narrow as its electrons' and holes', whose masses depend strongly on the functional and the U, and whose real carriers often hop as small polarons."}}, "run_times": {"this_property": ["r²SCAN+U single point with band energies, 5 runs (40 atoms, 96 k-points, spin-polarised): from 87 s (bands at 2 k-points) to 7.2 min (bands at 320 k-points) on 16 vCPUs (AMD EPYC), summing to 25 min.", "BoltzTraP2, band interpolation and Boltzmann transport (40 atoms, 24 bands, 336 irreducible k-points): 6 s on 4 vCPUs (Intel Xeon).", "Together these used 6.7 vCPU-hours."]}}